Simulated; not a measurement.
{"material": "Ta(110) on LaOCl(001) (matlockite structure)", "family": "metal films on oxides and halides", "design": {"metal": "Ta(110)", "substrate": "LaOCl(001)"}, "interface": "Ta(110) on LaOCl(001) (matlockite structure)", "metal_structure": "bcc", "model": "A clean film on a clean face, at 0 K. It is strained to a common cell with at least six of its atoms to a layer, and never to a smaller one or a multiple of that, even where the two lattices match, so it usually meets the face at many different sites. The work of adhesion is the work to part them, or twice the metal's surface energy if that is less. The contact angle follows from it by the Young–Dupré equation.", "method": "r²SCAN+rVV10 with PAW at 450 eV, in the DFT code. The learned potential PET-MAD searched for the face's reconstruction and the film's placing, and DFT relaxed the lowest that it found, with the ceramic's lower half held and the film's outer layers rigid. There is no dipole correction. Each material's crystal and surface energy, and an insulator's band edges, were calculated once beforehand, and aren't among this design's timed runs.", "check_against_measurements": {"summary": "The work of adhesion was compared with published wetting, mostly read at second hand (Harding 1970, Ogino 1973, Li 1992, Gladkikh 2015, and others). Nearly all is of liquid drops, whose works were divided by 0.78, the median ratio of the liquids' measured tensions to the calculated surface energies. On 46 pairs, changes were 0.73 J/m² off, against 0.84 for predicting none, but changes of substrate alone were no better than predicting none, and Fe, Co and Ni on silica came out about 1 J/m² too low. So the least change is supported only for a change of metal. A single contact angle, fitted to all pairs, does better, at 0.60. Pairs that reacted in the laboratory were left out, though some are allowed here, such as Ti on MgO. The angle was not scored, and the height and the barrier are unchecked. Three pairs that were found later, on Y₂O₃ and BaTiO₃, were missed by 0.4 to 0.6 J/m², and leave those figures nearly as they are. Only 16 of the listed crystals were compared, so the rest are unchecked, as are films of Sb, Bi and compounds.", "properties": {"work of adhesion": {"bar": "missed, with an error in a change of 0.73 J/m² where at most 0.45 was allowed, and 73% of signs right where 80% were needed", "least_change_taken_as_resolved": "0.8 J/m²"}}, "failed": {"a work of adhesion's change between two substrates": "an error in a change of 0.68 J/m², against a bar of 0.45 and 0.60 for predicting no change"}}, "caution": "Some of these results are doubtful; see the notes after them.", "work_of_adhesion_J_per_m2": 0.67, "work_to_part_J_per_m2": 0.67, "work_to_part_before_sides_relax_J_per_m2": 0.83, "work_to_part_by_PET_MAD_J_per_m2": 0.36, "given_back_as_sides_relax_J_per_m2": {"film": 0.06, "ceramic": 0.09}, "contact_angle_degrees": 140, "metal_surface_energy_J_per_m2": 2.86, "ceramic_surface_energy_mean_of_both_faces_J_per_m2": 0.38, "first_layer_above_highest_ceramic_atom_angstrom": 2.01, "first_layer_to_nearest_ceramic_atom": {"Ta–Cl": {"least_angstrom": 2.54, "mean_angstrom": 2.79, "film_atoms": 9, "film_atoms_near_the_least": 8, "near_means_within_angstrom": 0.35}, "Ta–La": {"least_angstrom": 3.86, "mean_angstrom": 4.07, "film_atoms": 9, "film_atoms_near_the_least": 8, "near_means_within_angstrom": 0.35}, "Ta–O": {"least_angstrom": 4.92, "mean_angstrom": 5.04, "film_atoms": 9, "film_atoms_near_the_least": 9, "near_means_within_angstrom": 0.35}}, "in_the_top_angstrom_of_a_cell_of_the_bare_face": "1 Cl", "area_angstrom2": 67.3, "film_principal_strains": [0.0162, -0.0419], "angle_as_laid_between_film_shortest_in_plane_bond_and_face_shortest_repeat_degrees": 0.0, "k_mesh": [3, 3, 1], "electron_barrier_with_HSE06_edges_eV": 1.39, "ceramic_HSE06_gap_on_its_mesh_eV": 5.64, "barrier_range_over_the_middle_atoms_eV": 0.2, "barrier_definition": "The bulk's HSE06 conduction edge, lined up on the electrostatic potential at the slab's middle atoms, less the slab's r²SCAN+rVV10 Fermi level. The range is the span of those atoms' line-ups. That span is between single sites of a thin, relaxed slab, and isn't the mean's error. In 173 test designs the innermost atoms alone moved the mean by at most about 0.25 eV.", "bulk_HSE06_and_r2SCAN_edges_seconds_on_16_CPUs": 13, "crystals": ["LaOCl is indexed in P4/nmm, with a = 4.102 Å, c = 6.897 Å, as DFT relaxed it. It started from the Crystallography Open Database's entry 2101549, which PET-MAD relaxed first."], "structure_relaxed_by_PET_MAD": {"cell_angstrom": [[8.203, 0.0, 0.0], [0.0, 8.203, 0.0], [0.0, 0.0, 32.489]], "elements": ["Cl", "Cl", "Cl", "Cl", "La", "La", "La", "La", "O", "O", "O", "O", "O", "O", "O", "O", "La", "La", "La", "La", "Cl", "Cl", "Cl", "Cl", "Cl", "Cl", "Cl", "Cl", "La", "La", "La", "La", "O", "O", "O", "O", "O", "O", "O", "O", "La", "La", "La", "La", "Cl", "Cl", "Cl", "Cl", "Ta", "Ta", "Ta", "Ta", "Ta", "Ta", "Ta", "Ta", "Ta", "Ta", "Ta", "Ta", "Ta", "Ta", "Ta", "Ta", "Ta", "Ta", "Ta", "Ta", "Ta", "Ta", "Ta", "Ta", "Ta", "Ta", "Ta", "Ta", "Ta", "Ta", "Ta", "Ta", "Ta", "Ta", "Ta", "Ta"], "positions_angstrom": [[2.05, 8.202, 5.5], [2.05, 4.1, 5.5], [6.151, 8.202, 5.5], [6.151, 4.1, 5.5], [8.202, 2.05, 6.896], [8.202, 6.151, 6.896], [4.1, 2.05, 6.896], [4.1, 6.151, 6.896], [8.201, 8.202, 8.108], [8.201, 4.1, 8.108], [4.1, 8.202, 8.108], [4.1, 4.1, 8.108], [2.049, 2.05, 8.108], [2.049, 6.151, 8.108], [6.15, 2.05, 8.108], [6.15, 6.151, 8.108], [2.049, 8.202, 9.319], [2.049, 4.1, 9.319], [6.151, 8.202, 9.319], [6.151, 4.1, 9.319], [0.0, 2.051, 10.651], [0.0, 6.152, 10.651], [4.102, 2.051, 10.651], [4.102, 6.152, 10.651], [2.051, -0.005, 12.523], [2.049, 4.094, 12.519], [6.131, -0.009, 12.52], [6.135, 4.102, 12.518], [8.185, 2.029, 13.817], [8.197, 6.154, 13.786], [4.089, 2.031, 13.813], [4.077, 6.155, 13.83], [8.194, 8.17, 15.061], [8.198, 4.109, 15.011], [4.08, 8.203, 15.148], [4.084, 4.088, 15.064], [2.061, 2.022, 15.083], [2.038, 6.153, 15.08], [6.119, 2.032, 15.045], [6.134, 6.162, 15.065], [2.011, 8.188, 16.288], [2.022, 4.08, 16.23], [6.148, 8.189, 16.274], [6.156, 4.117, 16.211], [8.136, 2.056, 17.314], [8.193, 6.048, 17.623], [4.338, 2.324, 17.943], [4.016, 6.034, 17.638], [10.858, 2.791, 19.929], [8.143, 1.851, 19.771], [13.576, 0.908, 19.986], [10.85, 5.5, 19.91], [8.141, 4.59, 19.899], [13.676, 3.705, 20.042], [10.711, 0.044, 20.138], [8.012, 7.34, 19.885], [13.522, 6.421, 19.875], [12.19, 1.854, 22.242], [9.432, 0.958, 22.278], [6.726, 0.021, 22.262], [12.19, 4.59, 22.233], [9.458, 3.69, 22.247], [6.743, 2.755, 22.252], [12.215, 7.312, 22.251], [9.449, 6.417, 22.238], [6.741, 5.492, 22.233], [10.823, 2.763, 24.659], [8.088, 1.851, 24.659], [13.557, 0.94, 24.659], [10.823, 5.497, 24.659], [8.088, 4.586, 24.659], [13.557, 3.674, 24.659], [10.823, 0.028, 24.659], [8.088, 7.32, 24.659], [13.557, 6.409, 24.659], [12.19, 1.851, 26.989], [9.456, 0.94, 26.989], [6.721, 0.028, 26.989], [12.19, 4.586, 26.989], [9.456, 3.674, 26.989], [6.721, 2.763, 26.989], [12.19, 7.32, 26.989], [9.456, 6.409, 26.989], [6.721, 5.497, 26.989]]}, "structure_relaxed_by_DFT": {"cell_angstrom": [[8.203, 0.0, 0.0], [0.0, 8.203, 0.0], [0.0, 0.0, 32.489]], "elements": ["Cl", "Cl", "Cl", "Cl", "La", "La", "La", "La", "O", "O", "O", "O", "O", "O", "O", "O", "La", "La", "La", "La", "Cl", "Cl", "Cl", "Cl", "Cl", "Cl", "Cl", "Cl", "La", "La", "La", "La", "O", "O", "O", "O", "O", "O", "O", "O", "La", "La", "La", "La", "Cl", "Cl", "Cl", "Cl", "Ta", "Ta", "Ta", "Ta", "Ta", "Ta", "Ta", "Ta", "Ta", "Ta", "Ta", "Ta", "Ta", "Ta", "Ta", "Ta", "Ta", "Ta", "Ta", "Ta", "Ta", "Ta", "Ta", "Ta", "Ta", "Ta", "Ta", "Ta", "Ta", "Ta", "Ta", "Ta", "Ta", "Ta", "Ta", "Ta"], "positions_angstrom": [[2.05, 8.202, 5.5], [2.05, 4.1, 5.5], [6.151, 8.202, 5.5], [6.151, 4.1, 5.5], [8.202, 2.05, 6.896], [8.202, 6.151, 6.896], [4.1, 2.05, 6.896], [4.1, 6.151, 6.896], [8.201, 8.202, 8.108], [8.201, 4.1, 8.108], [4.1, 8.202, 8.108], [4.1, 4.1, 8.108], [2.049, 2.05, 8.108], [2.049, 6.151, 8.108], [6.15, 2.05, 8.108], [6.15, 6.151, 8.108], [2.049, 8.202, 9.319], [2.049, 4.1, 9.319], [6.151, 8.202, 9.319], [6.151, 4.1, 9.319], [0.0, 2.051, 10.651], [0.0, 6.152, 10.651], [4.102, 2.051, 10.651], [4.102, 6.152, 10.651], [2.05, -0.007, 12.481], [2.047, 4.091, 12.478], [6.134, -0.01, 12.481], [6.138, 4.095, 12.474], [8.19, 2.03, 13.809], [8.192, 6.142, 13.775], [4.085, 2.032, 13.795], [4.081, 6.145, 13.809], [8.196, 8.165, 15.008], [8.193, 4.104, 14.974], [4.077, 8.201, 15.096], [4.084, 4.079, 15.017], [2.063, 2.024, 15.044], [2.044, 6.146, 15.027], [6.113, 2.029, 15.002], [6.122, 6.149, 15.014], [2.014, 8.174, 16.267], [2.028, 4.084, 16.22], [6.142, 8.182, 16.236], [6.148, 4.102, 16.212], [8.14, 2.045, 17.276], [8.178, 6.08, 17.52], [4.293, 2.299, 17.912], [4.031, 6.021, 17.598], [10.8, 2.817, 19.924], [8.124, 1.881, 19.809], [13.615, 0.89, 19.954], [10.862, 5.514, 19.904], [8.103, 4.603, 19.883], [13.62, 3.685, 20.006], [10.811, 0.051, 20.083], [8.081, 7.358, 19.881], [13.563, 6.414, 19.867], [12.204, 1.867, 22.243], [9.461, 0.965, 22.26], [6.758, 0.044, 22.267], [12.2, 4.608, 22.25], [9.445, 3.683, 22.254], [6.744, 2.774, 22.25], [12.23, 7.327, 22.262], [9.465, 6.414, 22.242], [6.748, 5.524, 22.242], [10.837, 2.776, 24.6], [8.102, 1.865, 24.6], [13.571, 0.954, 24.6], [10.837, 5.511, 24.6], [8.102, 4.599, 24.6], [13.571, 3.688, 24.6], [10.837, 0.042, 24.6], [8.102, 7.334, 24.6], [13.571, 6.422, 24.6], [12.204, 1.865, 26.931], [9.47, 0.954, 26.931], [6.735, 0.042, 26.931], [12.204, 4.599, 26.931], [9.47, 3.688, 26.931], [6.735, 2.776, 26.931], [12.204, 7.334, 26.931], [9.47, 6.422, 26.931], [6.735, 5.511, 26.931]]}, "notes_on_the_results": {"warnings": ["The ceramic's top, from which the height is taken, is at its highest Cl, and 0.29 Å above the bare face's. Of the atoms in its outer 1 Å, 1 of 4 Cl has risen by 0.29 Å and 1 of 4 Cl has sunk by 0.34 Å. The rest have kept their heights within 0.1 Å."]}, "run_times": ["search of a film's placings with PET-MAD (84 atoms): 46 s on 16 vCPUs (AMD EPYC).", "r²SCAN+rVV10 relaxation of a slab, 5 runs (36 to 84 atoms): 21 to 269 s each on 16 vCPUs (AMD EPYC, Intel Xeon).", "r²SCAN+rVV10 levels of a slab (84 atoms): 41 s on 16 vCPUs (AMD EPYC)."]}